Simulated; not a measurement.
{"formula": "Ti6In2Si", "space_group": "P-62m", "property": "a calculation that gave no result", "of": {"calculation": "the spins' linear response", "settings": {"transition": "Néel", "functional": "r2SCAN"}}, "method": {"name": "the spins' linear response, for the crystal as relaxed in r²SCAN", "program": "dft"}, "notes": ["The remaining notes are on the crystal's structure and ground state.", "r²SCAN can give a metal moments that are too large, or that the real one lacks, and can choose the wrong order."], "caution": "The crystal's structure or ground state is in some doubt; see the notes after the results.", "structure": {"cell": {"a": 7.546, "c": 3.302}, "sites": [["Ti", "3f", 0.2529, 0, 0], ["Ti", "3g", 0.6383, 0, 0.5], ["In", "2c", "1/3", "2/3", 0], ["Si", "1b", 0, 0, 0.5]], "relaxed_in": "r²SCAN", "starting_structure": "a calculated one from the Alexandria database"}, "ground_state": {"method": "r²SCAN", "program": "dft", "energy_above_hull_meV_per_atom": 44, "magnetic_order": "antiferromagnetic"}, "notes_on_the_results": {"notes": ["The calculation in r²SCAN gave no ordering temperature. The response couldn't be completed, as happens where a moment dies on the finer mesh or the state is unstable, so there are no values.", "The remaining notes are on the crystal's structure and ground state.", "In its magnetic order, a distortion strains the crystal by up to 0.3%, which is averaged out in the structure that is given."]}, "run_times": {"this_calculation": ["r²SCAN single point (18 atoms, 48 k-points, spin-polarised, light settings): 35 s on 4 vCPUs (AMD EPYC).", "r²SCAN single point with exchange couplings, stopped by an error (18 atoms, 384 k-points, spin-polarised): 26 min on 32 vCPUs (AMD EPYC).", "Together these used 14 vCPU-hours."]}}